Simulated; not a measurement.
{"formula": "BaF", "space_group": "I-43m", "property": "plasma frequency and Fermi velocity", "method": {"name": "r²SCAN", "program": "The DFT code and BoltzTraP2 26.3.1", "known_error": "In our tests on 28 metals, its plasma frequencies missed the measured ones by 13% in the median and were mostly too high, most of all in the magnets Fe and FeSn, at 1.7 and 2.6 times the measured."}, "notes": ["BoltzTraP2 interpolated the bands from 186 irreducible k-points. The sums over the Fermi surface are at 300 K, without spin–orbit coupling, averaged over magnetic domains. The plasma frequency is Drude's, unscreened. All electrons are taken to have one mean free path λ, which isn't calculated. Correlations that make electrons heavier are left out.", "These are the figures of the magnetic order that is given, and can change much with that order.", "The remaining notes are on the crystal's structure and ground state.", "Without a U, r²SCAN can turn an insulating oxide or halide with moments into a metal.", "r²SCAN can give a metal moments that are too large, or that the real one lacks, and can choose the wrong order."], "caution": "Some of these results are doubtful; see the notes after them.", "structure": {"cell": {"a": 8.186}, "sites": [["Ba", "8c", 0.1836, 0.1836, 0.1836], ["F", "8c", 0.3679, 0.3679, 0.3679]], "relaxed_in": "r²SCAN", "starting_structure": "a calculated one from the Alexandria database"}, "values": {"plasma_frequency_eV": 0.23, "rms_fermi_velocity_1e5_m_per_s": 1.66, "resistivity_times_mean_free_path_1e-16_ohm_m2": null}, "ground_state": {"method": "r²SCAN", "program": "dft", "energy_above_hull_meV_per_atom": null, "magnetic_order": "antiferromagnetic"}, "notes_on_the_results": {"notes": ["On their own k-mesh, these sums have 0.025 states per eV and atom at the Fermi level.", "The resistivity times λ is 1800 × 10⁻¹⁶ Ω m² in all directions. A product of over 999 isn't given as a value, since it is only rough, and the k-mesh's noise can make it far too low.", "A plasma frequency under 0.2 eV may be mostly the k-mesh's noise.", "In this method it has few carriers, whose number rests on a slight overlap of the bands, so these figures are only rough.", "The remaining notes are on the crystal's structure and ground state.", "Each spin is spread over several atoms or lies between them. The spin density's absolute value adds up to 0.38 μB per formula unit, and the moments within atomic spheres, without their signs, to 0.01. The state that counts as parallel spins has a net moment of 0.49 μB per formula unit.", "In its magnetic order, a distortion strains the crystal by up to 0.9% and shifts atoms by up to 0.06 Å, which is averaged out in the structure that is given."]}, "run_times": {"this_property": ["r²SCAN single point with band energies, 5 runs (16 atoms, 256 k-points, spin-polarised): from 1.7 min (bands at 32 k-points) to 8.8 min (bands at 320 k-points) on 16 vCPUs (Intel Xeon), summing to 23 min.", "BoltzTraP2, band interpolation and Boltzmann transport, 3 runs (16 atoms, 12 bands): from 2 s (32 irreducible k-points) to 4 s (186 irreducible k-points) on 16 vCPUs (AMD EPYC), summing to 9 s.", "Together these used 6.2 vCPU-hours."]}}